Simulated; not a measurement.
{"formula": "CuZn5", "space_group": "Pmma", "property": "optical response and colour of a metal", "method": {"name": "r²SCAN", "program": "dft", "known_error": "In our tests on 21 metals, its reflectance near 633 nm missed the measured one by 4 percentage points in the median, but by 19 to 28 in copper, TiN and AuAl₂, and in an earlier test by 38 in VN."}, "notes": ["The spectrum is that of independent particles, without local fields or spin–orbit coupling. The free electrons' damping isn't calculated, but taken as 0.1 eV. The transitions between bands are smeared by 0.1 eV, and their lifetimes, which would smooth peaks and dips, are left out.", "A reflectance is a flat surface's at normal incidence, and the colour is that of its mirror reflection in daylight. They and ε are means over polarisations. The film is free-standing and has that mean ε, and the sunlight is AM1.5G. The sphere is far smaller than the wavelength, and a value for a range is a mean over photon energy.", "The lowest plasmon is taken as the first energy at which ε₁ rises through zero with an ε₂ under 2, or under 5 if that zero is sharp. The strongest peak of energy loss can lie far higher. Over 8 eV ε₁ often grazes zero, so the plasmon can be many eV wide, and another zero could have counted. Its energy hasn't been tested against measurement."], "caution": "The crystal's structure or ground state is in some doubt; see the notes after the results.", "structure": {"cell": {"a": 12.687, "b": 2.716, "c": 4.677}, "sites": [["Cu", "2e", 0.25, 0, 0.1648], ["Zn", "2f", 0.25, 0.5, 0.6691], ["Zn", "4i", 0.0841, 0, 0.8354], ["Zn", "4j", 0.0869, 0.5, 0.3302]], "relaxed_in": "r²SCAN", "starting_structure": "a calculated one from the Alexandria database"}, "values": {"unscreened_plasma_energy_of_free_electrons_eV": 8.09, "least_unscreened_plasma_energy_over_polarisations_eV": 7.99, "polarisation_of_plasmon_and_onset": "none, as they are those of the mean ε", "lowest_plasmon_eV": 12.34, "interband_onset_eV": null, "reflectance_percent": {"450 nm": 73, "550 nm": 71, "633 nm": 67, "650 nm": 66}, "permittivity_at_633_nm": {"ε1": -3.6, "ε2": 45}, "interband_ε2": {"0.5 eV": 61, "0.75 eV": 19, "1 eV": 7.4, "1.25 eV": 5.6, "1.5 eV": 15, "2 eV": 44, "3 eV": 20, "5 eV": 3.5}, "plasmonic_quality_−ε1/ε2_at_633_nm": 0.08, "colour_CIELAB": {"L*": 87, "a*": -1, "b*": -3, "C*": 3}, "sunlight_absorbed_by_an_opaque_piece_percent": 27, "daylight_through_a_10_nm_film_percent": 9, "width_of_hyperbolic_range_eV": 0.0, "absorption_of_a_small_sphere_in_water_um2_per_um3": {"400 to 700 nm": 7.1, "700 to 1350 nm": 4.7}, "mean_interband_ε2_from_800_to_2500_nm": 17}, "ground_state": {"method": "r²SCAN", "program": "dft", "energy_above_hull_meV_per_atom": 8, "magnetic_order": "none"}, "notes_on_the_results": {"notes": ["The free electrons' plasma energy is 8.09 eV (8.1 along a, 8.0 along b and 8.1 along c). The mean ε₁ first rises through zero at 1.45 eV, but with an ε₂ of 14 that is too damped to count as a plasmon. The lowest zero that is sharp, or has little loss, is the plasmon at 12.34 eV.", "Up to 8 eV, the mean ε₂ of the transitions between bands has a local peak of 44 at 2.0 eV. It is already over 1 at 0.3 eV, the lowest energy that is looked at, so no onset is given. A clear window, in which it stays under 1 just above the plasmon, is looked for only where the plasmon lies under 5 eV.", "At 633 nm, depending on the polarisation, it reflects 68% along a, 67% along b and 66% along c, a contrast of 2 points.", "Between 0.5 and 5 eV, a small sphere of it in water absorbs with its most prominent peak at 1.45 eV, where its cross-section for each volume is 12 μm² per μm³ and ε is −5.7 + 8.8i for the polarisation that absorbs most. By 5 eV that cross-section has risen further, to 78. The sphere's plasmon needs ε₁ near −3.5 and a small ε₂.", "From 1.34 eV to 1.50 eV, ε₁ is negative for one polarisation and positive for another, and that is the widest of several such stretches. But to count as hyperbolic it has to be larger in size than ε₂ in both, and no such range is 0.05 eV wide. Within that stretch it comes nearest at 1.46 eV, where ε is 10 + 23i along a, −1.6 + 11i along b and −4.6 + 9.1i along c.", "The remaining notes are on the crystal's structure and ground state.", "Another structure of this formula, one from OQMD in space group P-62m, lies 8 meV per atom below the crystal."]}, "run_times": {"this_property": ["r²SCAN single point with independent-particle optics (12 atoms, 384 k-points, 192-point k-mesh for the optics, 131 bands, k·p interpolation between the k-points): 3.8 min on 4 vCPUs (Intel Xeon)."]}}